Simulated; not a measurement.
{"formula": "SrCoNpO5", "space_group": "C2/c", "property": "relaxed structure and formation energy", "method": {"name": "r²SCAN+U (U = 2.3 eV on Co and 1 eV on Np)", "program": "dft", "known_error": "On 18 oxides and halides of Np and Pu in our tests, each left out of the fit of its elements' energies, it missed measured formation enthalpies by 0.04 eV per atom on average, but, partly against estimated enthalpies, it put some halides 0.05 to 0.27 too low."}, "notes": ["A learned potential took the relaxation's first steps, and DFT finished it. No distortion of lower symmetry was looked for, except any that an order of spins or orbitals brings, so the crystal may be unstable against one.", "The values with spin–orbit coupling rest on a further run, with no atom moved and the spins started along c. All the others leave it out.", "The hull is built from a list of measured and predicted phases of these elements, in the same method. Most of those were relaxed by a learned potential and then loosely by DFT, which in a few left the potential's cell as it was.", "The energies of the metals with a U, and of O₂, F₂ and Cl₂, each have a shift that is fitted to measured formation enthalpies.", "A label such as O1 counts that element's sites, in the structure's order.", "The formation energy is relative to fcc Sr (ferromagnetic in r²SCAN, unlike the real metal; the moments lower that metal by about 8 meV per Sr atom), Co's fitted energy, Np's fitted energy and O₂'s fitted energy.", "Our list of phases has no other structure of this formula, so none was compared.", "The moments on neptunium are the spins alone, without the orbital moment, which opposes the spin and is usually as large or larger. The real moments on neptunium, and their order, may be quite different, or they may vanish.", "Neptunium has no stable isotope, so this crystal is radioactive.", "The formation energy isn't corrected for spin–orbit coupling.", "In our tests on oxides, the gap in r²SCAN with a U missed measured ones by 0.5 eV on average, and was about as often too wide as too narrow.", "With spin–orbit coupling a gap in r²SCAN+U is usually too narrow, so it needn't be nearer the real one than the gap without.", "r²SCAN+U can choose the wrong magnetic order, or give one to a crystal that really has none."], "caution": "Some of these results are doubtful; see the notes after them.", "values": {"formation_energy_eV_per_atom": -2.676, "energy_above_hull_meV_per_atom": 71, "band_gap_eV": 1.57, "gap_is_direct": false, "least_direct_gap_eV": 2.05, "density_g_per_cm3": 6.31, "volume_Å3_per_atom": 15.25, "magnetic_order": "ferromagnetic", "kind_of_order_is_decided_in_this_method": true, "net_moment_μB_per_formula_unit": 4.0, "band_gap_with_spin_orbit_eV": 1.39, "dimensions_of_bonding": 3, "is_polar": false, "nearest_neighbours_Å": {"Co–O": 1.95, "Np–O": 2.01, "Sr–O": 2.46}, "neighbours": {"Sr": "7 O at 2.46 to 2.85 Å", "Co": "4 O (2 at 1.95 and 2 at 1.96 Å) [CoO₄ tetrahedron, angles 96 to 117°]", "Np": "6 O (2 at 2.01, 2 at 2.07 and 2 at 2.11 Å) [NpO₆ octahedron, angles 85 to 95°]", "O1": "2 Np at 2.11 Å (140° apart) and 1 Sr at 2.46 Å", "O2": "1 Co at 1.95 Å, 1 Np at 2.07 Å and 2 Sr at 2.59 and 2.85 Å", "O3": "1 Co at 1.96 Å, 1 Np at 2.01 Å and 1 Sr at 2.57 Å"}, "shortest_distances_of_other_pairs_Å": {"Sr–Co": 3.43, "Co–Np": 3.6, "Sr–Np": 3.63, "Np–Np": 3.96}, "lowest_mixture_of_other_formulas": [{"formula": "Sr5Np5O18", "space_group": "P-1", "share_of_atoms": 0.583, "formation_energy_eV_per_atom": -3.365, "structure_is_by_analogy": true}, {"formula": "Co3O4", "space_group": "Fd-3m", "share_of_atoms": 0.292, "formation_energy_eV_per_atom": -1.309, "structure_is_from": "the Materials Project"}, {"formula": "SrNpO4", "space_group": "Pbcm", "share_of_atoms": 0.125, "formation_energy_eV_per_atom": -3.217, "structure_is_by_analogy": true}], "energy_above_that_mixture_meV_per_atom": 71}, "structure": {"cell": {"a": 7.027, "b": 9.615, "c": 7.93, "beta": 114.38}, "sites": [["Sr", "4e", 0, 0.3304, 0.25], ["Co", "4e", 0, 0.6874, 0.25], ["Np", "4a", 0, 0, 0], ["O", "4e", 0, 0.0749, 0.25], ["O", "8f", 0.0975, 0.1991, 0.5981], ["O", "8f", 0.1967, 0.449, 0.9131]], "relaxed_in": "r²SCAN+U (U = 2.3 eV on Co and 1 eV on Np)", "before_relaxation": {"source": "a calculated one from the Alexandria database", "space_group": "C2/c", "cell": {"a": 7.199, "b": 9.661, "c": 8.016, "beta": 115.62}, "sites": [["Sr", "4e", 0, 0.3284, 0.25], ["Co", "4e", 0, 0.689, 0.25], ["Np", "4a", 0, 0, 0], ["O", "4e", 0, 0.072, 0.25], ["O", "8f", 0.095, 0.2009, 0.5961], ["O", "8f", 0.1996, 0.4502, 0.9061]]}}, "notes_on_the_results": {"notes": ["Through its 7 O, Sr shares edges with 2 Sr, 1 Co and 4 Np, and corners with 4 Co. Through its 4 O, Co shares an edge with 1 Sr, and corners with 4 Sr and 4 Np. Through its 6 O, Np shares edges with 4 Sr, and corners with 4 Co and 2 Np (Np–O–Np 140°).", "The gap depends on the magnetic order: on the k-points of the final runs in r²SCAN+U, an order with opposed spins at +1.1 meV per Co or Np atom has a gap about 0.4 eV wider than the given order's.", "Occupations of the d and f shells' natural orbitals, out of 1 for each spin, with U = 2.3 eV on Co and 1 eV on Np: Co, majority 0.99 × 3, 0.98 × 2 and minority 0.99, 0.98, 0.12, 0.10 × 2; Np, majority 1.00, 0.44, 0.38, 0.29, 0.15, 0.14, 0.12 and minority 0.29, 0.26, 0.22, 0.13, 0.12, 0.10, 0.00. These 5f orbitals are found without spin–orbit coupling, which would mix them, so the real states are combinations of them.", "The electrons with a U may settle in several states, and this is the lowest that a search found in this cell.", "The band gap runs from the top of the valence bands at Γ in the minority spin to the bottom of the conduction bands at Γ in the other. The least direct gap within one spin lies at the zone-boundary point k = (0, 1, 0). Here k is in the reciprocal axes of the conventional cell."]}, "run_times": {"relaxation_and_ground_state": ["The learned potential PET-OMat, first guess at the structure, which DFT may not use (16 atoms): 7 s on 4 vCPUs (AMD EPYC).", "r²SCAN+U single point, 11 runs (16 atoms): from 28 s (24 k-points, spin-polarised, light settings) to 77 s (48 k-points, spin-polarised, light settings) on 4 vCPUs (Intel Xeon), summing to 9.6 min.", "r²SCAN+U single point, 13 runs (spin-polarised): from 10 s (16 atoms, 45 k-points, light settings) to 4.0 min (32 atoms, 96 k-points) on 16 vCPUs (Intel Xeon), summing to 14 min.", "r²SCAN+U search for the lowest filling of the orbitals, 2 runs (16 atoms, 12 k-points, spin-polarised, light settings): 23 s to 4.5 min each on 4 vCPUs (Intel Xeon).", "r²SCAN+U relaxation (16 atoms, 45 k-points, spin-polarised, 9 steps): 95 s on 16 vCPUs (Intel Xeon).", "r²SCAN+U single point with band energies, 3 runs (16 atoms, 192 k-points, spin-polarised): from 63 s (bands at 20 k-points) to 2.2 min (bands at 108 k-points) on 16 vCPUs (Intel Xeon), summing to 4.9 min.", "r²SCAN+U single point with band energies (16 atoms, 30 k-points, bands at 15 k-points, spin-polarised): 94 s on 4 vCPUs (Intel Xeon).", "r²SCAN+U+SOC single point with band energies, 2 runs (16 atoms, 30 k-points): 2.3 min (bands at 15 k-points) and 12 min (with a search for the band edges over many further k-points) on 16 vCPUs (Intel Xeon).", "Together these used 10 vCPU-hours."]}}